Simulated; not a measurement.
{"formula": "InSe", "space_group": "C2/m", "property": "point defect", "of": {"defect": "As on Se's site"}, "method": {"name": "r²SCAN+rVV10 supercell at one k-point, searched from several starting structures in PBEsol, corrected for its size, and set against HSE06's band edges", "program": "VASP 6.6.1, with our DFT code for the band edges and the permittivity, and pydefect 0.10.1 for the correction", "known_error": "Twenty-four acceptors' levels were 0.26 eV from measured ones on average, and mostly too deep; formation energies were 0.5 eV off for Schottky and Frenkel pairs, nearly all in halides, and a like calculation of neutral oxygen vacancies was 0.8 eV off."}, "notes": ["Charges from +3 to −1 were calculated, in a supercell of 48 atoms whose images lie 11.1 Å apart. There, at one mean-value k-point, away from Γ, VASP relaxed 15 defect structures with PBEsol, and then, with r²SCAN+rVV10, the best at each charge that the defect held. A relaxation stops, often at its first step in the second functional, once it is predicted to gain under 4 meV more in the first or 8 meV in the second, and that gain is counted. One that runs out of steps may have up to 50 meV left. The size correction (after Kumagai and Oba) uses a static permittivity of 11 to 20 by axis.", "Only the nearest neighbours are listed, so longer bonds may be left out.", "The remaining notes are on the crystal's structure and ground state.", "The gap in r²SCAN+rVV10 is typically 20 to 30% too narrow, by our tests."], "caution": "Some of these results are doubtful; see the notes after them.", "values": {"host_band_gap_eV": 1.58, "stable_charges": [1, -1], "transition_levels": [{"charges": "+1/-1", "above_valence_band_eV": 0.24, "below_conduction_band_eV": 1.34}], "formation_energy_with_fermi_level_at_valence_band_top_eV": {"+3": 2.05, "+1": 1.09, "-1": 1.56}, "formation_energy_with_fermi_level_in_mid_gap_eV": 0.78, "growth_for_these_energies": {"favours_the_defect": "most", "chemical_potentials_from_elements_at_0_K_eV": {"As": -0.22, "Se": -0.79}, "in_equilibrium_with": ["solid InAs from the Materials Project"]}}, "structure": {"cell": {"a": 11.752, "b": 4.106, "c": 4.711, "beta": 110.35}, "sites": [["In", "4i", 0.1131, 0, 0.4644], ["Se", "4i", 0.3424, 0, 0.8506]], "relaxed_in": "r²SCAN+rVV10", "starting_structure": "a calculated one from the Materials Project"}, "ground_state": {"method": "r²SCAN+rVV10", "program": "our DFT code", "energy_above_hull_meV_per_atom": 14, "magnetic_order": "none"}, "notes_on_the_results": {"notes": ["Aligned by the mean electrostatic potential, HSE06's valence-band top lies 0.17 eV below r²SCAN+rVV10's, and its conduction-band bottom 0.15 eV above r²SCAN+rVV10's, whose gap is 1.26 eV with the supercell's settings. Unless it is said below, a deep level stays put while those edges move, so its depth changes by that edge's shift.", "The level (+1/−1) takes more than one electron at once (negative U), and there the charge 0 lies 0.15 eV higher with its hole self-trapped (and its self-interaction taken out).", "At a charge of −1, it has 3 In at 2.65 Å, where Se had 3 In at 2.68 Å. At a charge of +1, it has 1 Se at 2.45 Å and 2 In at 2.67 Å, where Se had 3 In at 2.68 Å (of which 1 In is now 4.00 Å away), and lies 0.7 Å off the site.", "These further numbers aren't settled. The distortion that traps the hole costs 0.39 eV, so that its light would peak at 1.10 eV.", "With the Fermi level at the valence-band top, the formation energy is 1.48 eV at a charge of 0. By these runs that charge is never stable.", "With the Fermi level less than 0.01 eV below the conduction-band bottom its energy is below zero, so it would form until it had pushed the Fermi level back.", "The remaining notes are on the crystal's structure and ground state.", "The crystal lies 14 meV per atom above another structure of this formula, one from the Materials Project in space group R3m."]}, "run_times": {"this_property": ["Our DFT code, r²SCAN single point, 2 runs (4 atoms): 6 s (100 k-points) and 10 s (360 k-points) on 4 vCPUs (AMD EPYC).", "Our DFT code, r²SCAN single point with band energies, 5 runs (4 atoms): from 6 s (100 k-points, bands at 11 k-points) to 10 s (100 k-points, bands at 156 k-points) on 4 vCPUs (AMD EPYC), summing to 38 s.", "Our DFT code, HSE06 single point with band energies (4 atoms, 147 k-points, bands at 8 k-points): 80 s on 16 vCPUs (AMD EPYC).", "Our DFT code, r²SCAN DFPT Γ-point phonons, permittivity and Born charges with their ground state (4 atoms, 147 k-points, 784-point k-mesh for the density and further k-points of its own for the field's response): 34 s on 16 vCPUs (AMD EPYC).", "pydefect, finite-size charge corrections, 29 runs: 1 to 3 s each on 4 vCPUs (AMD EPYC), summing to 64 s.", "Its runs, timed or not, include those on the perfect crystal, and any on an element, but not those behind its hull of competing phases."]}}